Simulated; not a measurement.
{"material": "amorphous Zr₄₁La₃₀Hf₂₁Sr₈ oxide", "family": "amorphous high-κ oxides", "design": {"base": "Zr", "second": "Hf", "second_percent": 21, "third": "Sr", "third_percent": 8, "fourth": "La", "fourth_percent": 30, "nitrogen": 0}, "nominal_atomic_percent": {"Hf": 7.58, "La": 10.83, "O": 63.9, "Sr": 2.89, "Zr": 14.8}, "method": "One cell of this glass, which learned potentials quenched from the melt and DFT then relaxed. One cell's values scatter about the glass's. Springs kept the hot anions from pairing. So fast a quench leaves more disorder than a real glass has, and the composition may really crystallise or unmix. VASP then calculated the cells in r²SCAN+rVV10 at one k-point, without spin. A cell counts as relaxed if no force is over 0.15 eV/Å. A learned potential proposes how the ions follow a strain or a field, and directions in which it slides are pinned. That can leave one cell's modulus a fifth too high. The moduli are Voigt's averages, an upper bound. Neighbours are counted within 1.32 times the cation's usual distance to its three nearest anions, and their means are over the cations. The mean bond length averages each kind of bond's median. The formation energy is from the elements' crystals and molecules, whose runs had their own cutoff and k-meshes, with no correction. The electrons' responses are plain r²SCAN's. The spectrum is of independent electrons on a finer mesh, with the empty bands raised by HSE06's shift. Tauc's line is fitted where α is 30,000 to 200,000 per cm, and no gap is given where it ends well below the cells' lowest transitions. The index is at 633 nm, from ε∞ in a finite field, with that spectrum's dispersion.", "check_against_measurements": {"summary": "Against measurements on dense films and bulk glasses of oxides and oxynitrides, this method's mean error, and its root-mean-square error in a change, were: density 1% low and 5% (45 cases); Young's modulus 18% low and 21% (29 cases); index 1% high and 3% (34 cases); dielectric constant κ 3% low and 37% (76 cases); Tauc gap 13% low and 23% (31 cases, and 1 with no value). Over amorphous materials of all sorts, they were 1% high and 2% for 50 bond lengths, and 1% high and 13% for 53 coordination numbers. No formation energy or thermal conductivity was compared.", "properties": {"density": {"bar": "met", "least_change_taken_as_resolved": "12%"}, "Young's modulus": {"bar": "missed, with an error in a change of 21% (23% among films), against a bar of 11% and 64% for predicting no change", "least_change_taken_as_resolved": "26%"}, "refractive index": {"bar": "missed, with an error in a change of 4.1% among films, against a bar of 3.5% and 19% for predicting no change", "least_change_taken_as_resolved": "7%"}, "dielectric constant κ": {"bar": "missed, with an error in a change of 37% (45% among films), against a bar of 15% and 90% for predicting no change", "least_change_taken_as_resolved": "57%"}, "Tauc gap": {"bar": "missed, with an error in a change of 23%, against a bar of 9% and 39% for predicting no change", "least_change_taken_as_resolved": "26%"}, "mean bond length": {"bar": "missed, with an error in a change of 2.7% among films, against a bar of 2% and 22% for predicting no change", "least_change_taken_as_resolved": "4%"}, "mean coordination number": {"bar": "missed, with an error in a change of 13% (15% among films), against a bar of 10% and 69% for predicting no change", "least_change_taken_as_resolved": "17%"}}}, "known_limit": "In the comparison with measurements, five of nine films with much La or Zr had a calculated κ of 1.6 to 1.8 times the measured one, though two of LaLuO₃ had a third too little. So a rise in κ that comes from adding either may not be real.", "atoms_in_the_cell": {"Hf": 8, "La": 10, "O": 62, "Sr": 3, "Zr": 14}, "density_g_per_cm3": 6.752, "youngs_modulus_gpa": 108.296, "mean_coordination": 6.8, "mean_bond_length_angstrom": 2.304, "formation_energy_ev_per_atom": -3.712, "bulk_modulus_gpa": 114.807, "shear_modulus_gpa": 40.325, "failures": [], "structure_from_the_learned_potential": {"cubic_cell_side_angstrom": 10.986, "positions_angstrom": {"Hf": [[2.178, 8.169, 3.83], [10.226, 8.508, 5.367], [1.755, 9.72, 7.356], [3.558, 7.726, 9.267], [4.371, 7.075, 1.467], [10.933, 3.384, 5.277], [1.844, 2.056, 9.545], [7.577, 3.551, 1.067]], "La": [[9.923, 9.025, 2.086], [7.406, 8.901, 8.006], [9.883, 5.547, 2.941], [9.653, 4.095, 9.569], [3.223, 1.887, 5.889], [8.314, 5.37, 6.672], [10.086, 0.909, 7.444], [5.044, 4.163, 8.93], [4.3, 2.106, 1.347], [2.426, 10.008, 0.526]], "O": [[2.984, 10.907, 4.175], [6.721, 9.636, 3.134], [6.532, 0.087, 7.858], [4.857, 1.964, 7.634], [4.507, 4.678, 5.466], [1.262, 9.566, 2.546], [10.023, 10.148, 4.298], [6.497, 7.552, 1.524], [7.557, 5.045, 2.555], [9.707, 3.95, 0.986], [6.545, 2.644, 2.535], [0.656, 5.349, 9.856], [10.201, 3.433, 7.16], [8.451, 1.96, 0.123], [8.255, 10.446, 1.069], [5.046, 8.691, 8.205], [3.523, 1.075, 10.078], [10.662, 9.492, 7.246], [8.831, 0.036, 9.299], [8.881, 6.422, 9.111], [0.281, 7.447, 3.866], [1.152, 4.599, 2.33], [7.145, 3.436, 5.389], [1.359, 9.266, 5.353], [10.702, 2.057, 9.606], [7.343, 8.549, 10.258], [10.412, 0.771, 2.161], [7.499, 2.735, 8.262], [1.815, 1.882, 2.992], [3.503, 10.665, 6.786], [1.85, 3.982, 5.237], [5.487, 0.968, 4.951], [2.951, 6.745, 5.126], [3.832, 6.105, 8.042], [2.121, 7.504, 10.848], [3.958, 5.62, 0.022], [6.73, 6.051, 5.057], [2.564, 6.529, 2.355], [10.933, 9.672, 10.969], [6.275, 5.873, 7.644], [2.644, 3.39, 8.304], [4.859, 10.938, 1.927], [8.366, 0.875, 5.898], [2.865, 9.683, 9.206], [10.232, 5.28, 5.253], [8.744, 7.734, 6.472], [0.696, 1.394, 5.519], [1.118, 1.053, 0.37], [1.843, 7.792, 7.979], [5.45, 8.381, 5.132], [7.208, 4.919, 10.622], [3.931, 8.633, 2.803], [5.961, 2.715, 10.79], [1.397, 0.624, 8.125], [4.147, 3.578, 3.187], [10.123, 3.033, 3.519], [9.63, 7.002, 0.878], [2.129, 3.371, 0.279], [4.562, 8.54, 0.062], [8.718, 7.682, 3.747], [5.054, 6.053, 3.123], [5.846, 10.892, 10.322]], "Sr": [[8.254, 0.919, 3.457], [1.671, 5.395, 7.338], [10.914, 7.761, 9.539]], "Zr": [[10.048, 0.481, 10.972], [4.956, 6.537, 6.231], [4.878, 10.257, 3.965], [0.506, 2.658, 1.765], [2.966, 5.043, 3.863], [6.708, 1.741, 6.471], [4.515, 10.896, 8.542], [0.935, 0.219, 3.826], [1.896, 5.425, 0.458], [7.922, 6.779, 10.891], [6.07, 4.27, 3.885], [6.374, 9.678, 0.912], [7.182, 1.27, 9.674], [6.737, 7.567, 3.653]]}}, "structure_relaxed_by_dft": {"cubic_cell_side_angstrom": 10.957, "positions_angstrom": {"Hf": [[2.177, 8.144, 3.792], [10.202, 8.445, 5.329], [1.759, 9.684, 7.314], [3.553, 7.689, 9.24], [4.378, 7.049, 1.468], [10.89, 3.389, 5.273], [1.845, 2.055, 9.516], [7.55, 3.537, 1.064]], "La": [[9.888, 9.008, 2.078], [7.424, 8.885, 8.02], [9.853, 5.531, 2.937], [9.615, 4.058, 9.541], [3.159, 1.894, 5.965], [8.291, 5.353, 6.667], [10.068, 0.896, 7.414], [5.046, 4.172, 8.927], [4.276, 2.084, 1.357], [2.449, 9.977, 0.532]], "O": [[2.944, 10.836, 4.16], [6.701, 9.621, 3.141], [6.516, 0.082, 7.819], [4.843, 1.935, 7.656], [4.497, 4.641, 5.449], [1.252, 9.544, 2.521], [9.995, 10.109, 4.287], [6.492, 7.534, 1.528], [7.523, 5.05, 2.526], [9.698, 3.932, 0.996], [6.535, 2.626, 2.536], [0.657, 5.327, 9.814], [10.159, 3.433, 7.149], [8.453, 1.998, 0.066], [8.226, 10.46, 1.064], [5.045, 8.635, 8.195], [3.5, 1.054, 10.063], [10.639, 9.484, 7.234], [8.793, 0.021, 9.267], [8.863, 6.401, 9.091], [0.282, 7.429, 3.783], [1.155, 4.596, 2.35], [7.155, 3.436, 5.368], [1.342, 9.196, 5.334], [10.688, 2.018, 9.54], [7.351, 8.523, 10.26], [10.381, 0.788, 2.165], [7.468, 2.745, 8.236], [1.809, 1.892, 3.005], [3.536, 10.57, 6.734], [1.845, 3.952, 5.234], [5.446, 1.006, 4.938], [2.943, 6.726, 5.111], [3.809, 6.071, 8.014], [2.11, 7.495, 10.824], [3.955, 5.63, 10.944], [6.705, 6.046, 5.062], [2.569, 6.518, 2.339], [10.904, 9.653, 10.925], [6.255, 5.842, 7.646], [2.636, 3.369, 8.244], [4.829, 10.902, 1.928], [8.329, 0.86, 5.888], [2.848, 9.649, 9.167], [10.27, 5.324, 5.28], [8.732, 7.712, 6.479], [0.65, 1.398, 5.496], [1.112, 1.068, 0.373], [1.845, 7.758, 7.947], [5.417, 8.372, 5.13], [7.186, 4.895, 10.577], [3.93, 8.614, 2.778], [5.945, 2.694, 10.778], [1.472, 0.669, 8.022], [4.14, 3.604, 3.128], [10.06, 3.053, 3.526], [9.625, 6.975, 0.886], [2.134, 3.371, 0.273], [4.561, 8.515, 0.057], [8.704, 7.669, 3.771], [5.047, 6.056, 3.136], [5.824, 10.851, 10.287]], "Sr": [[8.218, 0.914, 3.456], [1.632, 5.385, 7.311], [10.884, 7.747, 9.508]], "Zr": [[10.017, 0.481, 10.939], [4.932, 6.518, 6.22], [4.853, 10.231, 4.0], [0.501, 2.66, 1.767], [2.946, 5.018, 3.858], [6.676, 1.751, 6.448], [4.504, 10.852, 8.514], [0.923, 0.217, 3.811], [1.883, 5.428, 0.453], [7.914, 6.747, 10.875], [6.051, 4.257, 3.875], [6.344, 9.66, 0.923], [7.15, 1.266, 9.636], [6.716, 7.557, 3.656]]}}, "run_times": ["melt and quench on the learned potential PET-MAD-S 1.6 (with VASP's single points, to correct its pressure), 6 runs (97 to 103 atoms): 5,021 to 14,292 s each on 4 vCPUs (AMD EPYC).", "r²SCAN+rVV10 relaxation in VASP, 6 runs (97 to 103 atoms): 516 to 1,241 s each on 16 vCPUs (AMD EPYC, Intel Xeon).", "r²SCAN response to a field in VASP, 4 runs (100 to 102 atoms): 1,589 to 3,477 s each on 16 vCPUs (AMD EPYC, Intel Xeon).", "r²SCAN+rVV10 force constants in VASP, 4 runs (100 to 102 atoms): 981 to 1,672 s each on 16 vCPUs (AMD EPYC, Intel Xeon).", "r²SCAN+rVV10 elastic constants in VASP, 6 runs (97 to 103 atoms): 1,091 to 3,600 s each on 16 vCPUs (AMD EPYC, Intel Xeon).", "HSE06 levels in VASP, 4 runs (100 to 102 atoms): 513 to 661 s each on 16 vCPUs (AMD EPYC, Intel Xeon).", "r²SCAN optical spectrum in VASP, 4 runs (100 to 102 atoms): 1,213 to 1,770 s each on 16 vCPUs (AMD EPYC, Intel Xeon)."]}